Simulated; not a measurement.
{"material": "amorphous Ni₇₇Y₂₃", "nominal_atomic_percent": {"Ni": 77.0, "Y": 23.0}, "how_its_cells_were_made": "The learned potential PET-MAD-S 1.6 cooled 6 melts of about 100 atoms (starting temperature 1700 to 1800 K) at 13 to 14 K/ps, with its pressure corrected to DFT's, to 45% of their starting temperature, and then to 300 K in a few ps. VASP, in r²SCAN at one k-point, with collinear spin from a ferromagnetic start, then relaxed each glass's atoms and volume at 0 K. So fast a quench leaves more disorder than a real glass has, and the composition may really crystallise or unmix.", "cell": "Number 3 of 6. One cell's values scatter about the glass's.", "atoms_in_the_cell": {"Ni": 75, "Y": 22}, "structure": {"method": "A learned potential's quench, relaxed in r²SCAN by VASP.", "cubic_cell_side_angstrom": 11.206, "positions_angstrom": {"Ni": [[7.11, 5.93, 5.6], [5.79, 0.59, 6.39], [2.28, 5.6, 9.95], [7.7, 6.19, 1.22], [10.14, 7.7, 9.55], [0.77, 7.11, 10.97], [4.68, 11.15, 10.14], [5.38, 0.91, 1.21], [2.69, 6.24, 1.02], [2.58, 9.65, 7.32], [8.63, 9.18, 3.02], [2.13, 2.21, 7.79], [10.86, 1.86, 8.9], [10.46, 10.48, 1.71], [10.66, 7.44, 7.15], [7.0, 0.03, 10.94], [3.51, 1.43, 2.52], [4.7, 3.24, 1.66], [6.78, 2.35, 7.5], [10.43, 9.94, 8.49], [0.47, 7.53, 4.82], [6.98, 3.89, 1.65], [8.03, 1.09, 5.71], [8.09, 4.41, 10.77], [1.72, 2.13, 3.79], [6.28, 7.75, 11.03], [5.45, 9.75, 0.64], [9.02, 2.46, 3.82], [0.46, 9.42, 6.5], [6.32, 9.55, 9.46], [10.32, 0.29, 10.57], [0.42, 5.39, 6.12], [4.39, 7.76, 1.46], [8.35, 8.67, 8.45], [3.24, 10.88, 0.85], [9.54, 6.19, 5.25], [10.93, 1.08, 3.29], [10.3, 3.33, 10.83], [4.1, 5.71, 8.52], [1.36, 3.21, 9.86], [9.85, 5.99, 0.05], [6.65, 9.72, 6.89], [3.54, 1.82, 11.01], [4.64, 10.35, 7.97], [2.89, 3.97, 0.27], [8.92, 0.11, 3.74], [2.12, 4.57, 7.75], [0.14, 3.27, 7.12], [2.48, 4.19, 2.48], [6.63, 8.24, 2.15], [2.8, 5.31, 4.75], [7.08, 10.76, 2.19], [8.59, 6.39, 7.54], [4.42, 1.47, 8.25], [7.04, 4.69, 8.54], [7.85, 6.97, 3.63], [0.64, 4.87, 0.86], [1.8, 11.11, 3.23], [7.97, 6.58, 9.85], [11.0, 9.82, 3.99], [2.09, 9.47, 4.86], [1.54, 6.28, 3.01], [1.99, 3.38, 5.72], [8.74, 2.96, 9.04], [3.64, 3.5, 9.25], [6.34, 8.22, 4.79], [8.19, 4.72, 3.66], [3.18, 7.61, 4.04], [0.16, 9.43, 10.81], [4.76, 6.65, 5.54], [6.88, 10.49, 4.62], [4.41, 9.15, 5.87], [9.38, 4.3, 1.65], [1.03, 8.44, 8.81], [3.81, 3.22, 4.1]], "Y": [[3.27, 0.76, 5.69], [5.25, 5.67, 3.13], [6.3, 2.03, 3.76], [10.99, 0.83, 6.01], [1.82, 0.07, 9.33], [3.49, 8.37, 10.07], [10.8, 5.19, 8.88], [8.73, 3.75, 6.33], [1.02, 1.77, 1.03], [4.83, 3.97, 6.59], [11.16, 4.09, 3.8], [8.72, 1.6, 1.16], [8.25, 0.3, 8.46], [2.4, 7.11, 6.83], [5.24, 5.43, 10.94], [6.12, 2.47, 10.21], [8.95, 8.9, 5.72], [8.63, 9.12, 0.14], [4.58, 9.97, 3.23], [1.66, 8.86, 1.84], [6.03, 7.35, 7.8], [10.21, 7.04, 2.47]]}}, "density": {"method": "The volume that VASP's r²SCAN gave after the learned potential's quench.", "known_error": "Against 31 measured amorphous metals it was 3% high on average, and its root-mean-square error in a change was 9%.", "g_per_cm3": 7.5}}